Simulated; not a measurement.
{"formula": "Ba2Sr2Bi2Se", "space_group": "I4/mmm", "property": "electric field gradients and quadrupole couplings", "method": {"name": "r²SCAN+rVV10", "program": "dft", "known_error": "In our tests on 74 crystals, 83 quadrupole couplings of various elements lay typically 10% from the measured ones, and within 25% four times in five, though small ones can be far off."}, "notes": ["The gradients are for atoms at rest. Vzz is the tensor's principal value of largest size. A coupling is the size of eQVzz/h, for the isotope's tabulated quadrupole moment Q (Stone, IAEA, INDC(NDS)-0833, 2021, and for Bi arXiv:2503.19488). The gradients are calculated with harder PAW data than usual, which can change the gradients at elements other than Bi by about a tenth.", "Spin–orbit coupling is left out, which can move the gradients at and beside Bi. In our tests it moved some heavy elements' by next to nothing, and Bi's in Bi₂Se₃ by over half.", "The remaining notes are on the crystal's structure and ground state.", "The ground state's two gaps alone don't show whether spin–orbit coupling has inverted the bands.", "Without spin–orbit coupling, the gap in r²SCAN+rVV10 of a compound of Pb, Bi or Po can be far wider than the real one, as it is in PbTe and Bi₂Te₃.", "With spin–orbit coupling a gap in r²SCAN+rVV10 is usually too narrow, unless the bands are inverted, so it needn't be nearer the real one than the gap without."], "values": {"sites": {"Ba": {"Vzz_1e21_V_per_m2": -11.0, "asymmetry": 0.0, "isotope": "137Ba", "quadrupole_coupling_size_MHz": 63.0, "highest_NQR_line_MHz": 31.5}, "Sr": {"Vzz_1e21_V_per_m2": -11.0, "asymmetry": 0.2, "isotope": "87Sr", "quadrupole_coupling_size_MHz": 81.3, "highest_NQR_line_MHz": 13.5}, "Bi": {"Vzz_1e21_V_per_m2": -24.8, "asymmetry": 0.0, "Vzz_axis": "along c (towards a neighbouring Ba)", "isotope": "209Bi", "quadrupole_coupling_size_MHz": 253, "highest_NQR_line_MHz": 42.2}, "Se": {"Vzz_1e21_V_per_m2": 7.29, "asymmetry": 0.0}}}, "structure": {"cell": {"a": 5.645, "c": 18.354}, "sites": [["Ba", "4e", 0, 0, 0.178], ["Sr", "4c", 0, 0.5, 0], ["Bi", "4e", 0, 0, 0.3706], ["Se", "2a", 0, 0, 0]], "relaxed_in": "r²SCAN+rVV10", "starting_structure": "a calculated one from the Alexandria database"}, "ground_state": {"method": "r²SCAN+rVV10", "program": "dft", "energy_above_hull_meV_per_atom": 89, "magnetic_order": "none"}, "notes_on_the_results": {"notes": ["By Löwdin's projections, Bi's p orbital along the axis of Vzz holds 1.39 electrons, and the two across it 1.33 each on average. These counts move charge from anions to cations, so they compare only between sites with like neighbours, and to about 0.03 electron. In our tests an imbalance of under 0.2 electron followed the gradient poorly."]}, "run_times": {"this_property": ["r²SCAN+rVV10 single point with electric field gradients (7 atoms, 147 k-points, 800 eV cutoff): 52 s on 4 vCPUs (AMD EPYC).", "r²SCAN+rVV10 single point (7 atoms, 147 k-points): 20 s on 4 vCPUs (AMD EPYC).", "Together these used 4.8 vCPU-minutes."]}}